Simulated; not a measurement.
{"title": "The binding of V–C pairs in Cu", "host": {"structure": "face-centred cubic", "space_group": "Fm-3m (225)", "sites_in_the_supercell": 108, "its_shortest_side_Å": 10.7}, "method": "Plane-wave PAW DFT in VASP 6.6.1, at 0 K and with no zero-point energy, in one periodic supercell of the ideal crystal. The learned potential PET-MAD proposed starts, and r²SCAN relaxed them. PBEsol and RPBE are single points on those structures, scaled to each one's own volume, and might themselves prefer others. All three share r²SCAN's corrections for a denser k-mesh and for elastic images. Relaxations were at a fixed lattice, at 420 eV on a 2×2×2 shifted mesh. The pairs' began shaken, and any symmetry that they nearly ended with was then made exact. The guests' values are from final single points at 500 eV, on a 4×4×4 shifted mesh, with Gaussian smearing of 0.2 eV extrapolated to none. The denser mesh is 6×6×6 shifted, with r²SCAN's density held, so VASP warns of its stress and forces, which aren't used. The potential relaxed 33 placings of the pair, and r²SCAN 3 of those: the nearest few, and the potential's lowest. So a lower form, or a bound one further apart, can have been missed. Sites are compared without the correction for images, with a replaced atom going to the bulk. Alone, V was relaxed with spin. The pairs were relaxed with spin, from one set of starting moments. A run with spin began with a few cycles of PBEsol+U, which aren't meant to converge, so that its moments started full. No value has a U.", "definitions": "A binding energy is the total energy of the two lone guests' cells, less that of the pair's cell and the perfect one, so it's positive where they attract. It's corrected for each cell's elastic energy with its periodic images, by point dipoles in an anisotropic continuum, from r²SCAN's stresses and stiffness in all three methods. Each guest is on the site that r²SCAN found lowest for it alone, of those listed as tried, and may shift in a pair. Only the lowest place of each sort is given, and another, such as a second kind of void, can lie within 0.03 eV. The host lacks only the atoms that the guests replace. No further vacancy, antisite or third guest takes part, and nothing precipitates, though any of those may lie far lower. Spins are collinear, with no spin–orbit coupling. A relaxation volume is that by which the free crystal would swell, and a moment is that in the atom's own sphere. A guest's neighbours are the host's atoms up to 0.35 Å beyond its nearest. A lone guest's offset of under 0.1 Å from its site may only be left from a shaken start.", "lab_check": "Pairs of a substitutional and an interstitial guest missed our mark against measurements. For O with Ti, V and Ta in Nb, r²SCAN binds too weakly by 0.19, 0.14 and 0.24 eV (27, 25 and 80%), so its mean error is 37% of their mean binding, where the mark was 30%. The signs and the order are right. Those measurements (Lauf and Altstetter, Acta Metall. 27, 1979) rest on a model of trapping in alloys of a few per cent. No other host, and no interstitial but O, was checked.", "known_errors": "The cell's size is probably the largest error. Going from 108 to 256 atoms moved r²SCAN's binding energy of the closest pair by 0.004 eV (2%) for Al–Al in Cu and 0.005 (10%) for Cu–Cu in Al, but by 0.08 (48%) for Ti–O in Al, whose greatest fell by 0.06 (60%). So one of under about 0.1 eV may be the cell's, even where the methods agree. Relaxing at the coarser settings can leave 0.02 eV, which is 20% of a weak binding of 0.1 eV. In five cases, denser meshes moved r²SCAN's by up to 0.024 eV (at most 14% of a case's largest), and the other two methods', with the shared correction, by up to 0.04 (at most 42%). In two, a higher cutoff with harder datasets moved them by up to 0.008 eV (5%). Those tests moved a lone guest's relaxation volume by up to 1.3 Å³ (20%). A harder search with the same potential, from another seed, found no lower pair in 6 of 6 cases. All these tests were in Al or Cu, but for one of the self-consistent mesh in Mo. Halving the smearing moves a binding energy by 0.005 eV on average (5% of a weak one), and by up to 0.025. No second code has repeated these values.", "host's_volume_per_atom_Å³": {"r²SCAN": 11.39, "PBEsol": 11.31, "RPBE": 12.41}, "lone_guests_in_r²SCAN": {"V": {"site": "in place of Cu", "neighbours_Å": "12 Cu at 2.56", "off_its_site_Å": 0.0, "Bader_charge": 1.02, "moment_μB": 2.05, "relaxation_volume_Å³": 4.0, "principal_elastic_dipoles_eV": [4.1, 4.1, 4.1]}, "C": {"site": "between the sites", "other_sites_tried_eV_above_it": {"off-centre in a vacancy of Cu": 0.98}, "neighbours_Å": "6 Cu at 1.91", "Bader_charge": -0.93, "relaxation_volume_Å³": 9.6, "principal_elastic_dipoles_eV": [9.8, 9.8, 9.8]}}, "pairs": [{"distance_Å": 1.83, "binding_energy_eV": {"r²SCAN": 0.994, "PBEsol": 1.157, "RPBE": 1.068}, "of_which_the_corrections_eV": {"for_images": 0.011, "to_the_densest_mesh": -0.043}, "r²SCAN": {"shared_neighbours": 4, "change_in_relaxation_volume_Å³": -1.1, "host's_largest_move_Å": 0.15, "V": {"neighbours_Å": "4 Cu at 2.51, 4 Cu at 2.58, 4 Cu at 2.72", "off_its_site_Å": 0.1, "Bader_charge": 1.15, "moment_μB": 0.88}, "C": {"neighbours_Å": "4 Cu at 1.93, 1 Cu at 1.94", "Bader_charge": -1.1, "moment_μB": -0.05}}}, {"distance_Å": 3.06, "binding_energy_eV": {"r²SCAN": 0.048, "PBEsol": 0.042, "RPBE": 0.037}, "of_which_the_corrections_eV": {"for_images": 0.015, "to_the_densest_mesh": -0.02}, "r²SCAN": {"shared_neighbours": 3, "change_in_relaxation_volume_Å³": -0.2, "host's_largest_move_Å": 0.16, "V": {"neighbours_Å": "3 Cu at 2.55, 6 Cu at 2.57, 3 Cu at 2.61", "off_its_site_Å": 0.03, "Bader_charge": 1.03, "moment_μB": 2.16}, "C": {"neighbours_Å": "3 Cu at 1.90, 3 Cu at 1.93", "Bader_charge": -0.94, "moment_μB": -0.02}}}, {"distance_Å": 4.06, "binding_energy_eV": {"r²SCAN": 0.007, "PBEsol": 0.01, "RPBE": 0.018}, "of_which_the_corrections_eV": {"for_images": 0.014, "to_the_densest_mesh": -0.016}, "r²SCAN": {"shared_neighbours": 1, "change_in_relaxation_volume_Å³": 0.0, "host's_largest_move_Å": 0.14, "V": {"neighbours_Å": "2 Cu at 2.53, 4 Cu at 2.55, 1 Cu at 2.56, 3 Cu at 2.57, 2 Cu at 2.58", "off_its_site_Å": 0.04, "Bader_charge": 1.02, "moment_μB": 2.04}, "C": {"neighbours_Å": "1 Cu at 1.89, 1 Cu at 1.90, 4 Cu at 1.91", "Bader_charge": -0.94, "moment_μB": 0.0}}}], "greatest_binding_energy_of_these_eV": {"r²SCAN": 0.994, "PBEsol": 1.157, "RPBE": 1.068}, "the_methods'_agreement": {"the_closest_form": "attracts in r²SCAN, PBEsol and RPBE", "each_method's_lowest_form": "attracts in r²SCAN, PBEsol and RPBE", "methods_that_prefer_another_form_than_r²SCAN's_by_over_0.02_eV": "none"}, "pairing_constant": {"about": "The number of pairs over the product of the lone guests' numbers, all three counted per host atom, in a dilute solution at equilibrium. It's summed over the listed forms that bind, each by its number of orientations, and has no vibrational or magnetic entropy, so it's good only to an order of magnitude at best. It's less sure where a lone guest rattles on its site, as F does in Cu, whose 24 orientations could as well count as one. The guests may not move fast enough to reach it.", "log10_at_100_°C": {"r²SCAN": 14.2, "PBEsol": 16.4, "RPBE": 15.2}, "log10_at_400_°C": {"r²SCAN": 8.2, "PBEsol": 9.4, "RPBE": 8.8}}, "atoms_near_r²SCAN's_lowest_pair_Å": "V 0.00 0.00 0.00; C 0.00 0.00 1.83; Cu 1.93 0.00 1.91; Cu -1.93 0.00 1.91; Cu 0.00 1.93 1.91; Cu 0.00 -1.93 1.91; Cu 0.00 0.00 3.77; Cu 1.83 0.00 -1.72; Cu -1.83 0.00 -1.72; Cu 0.00 1.83 -1.72; Cu 0.00 -1.83 -1.72; Cu 1.83 1.83 0.07; Cu -1.83 1.83 0.07; Cu 1.83 -1.83 0.07; Cu -1.83 -1.83 0.07; Cu 1.81 1.81 3.70; Cu -1.81 1.81 3.70; Cu 1.81 -1.81 3.70; Cu -1.81 -1.81 3.70", "run_times": ["a reference's energy against its size, by r²SCAN in VASP (1 atoms): 138 s on 32 vCPUs (AMD EPYC).", "a reference's energy against its size, by PBEsol in VASP (1 atoms): 50 s on 32 vCPUs (AMD EPYC).", "a reference's energy against its size, by RPBE in VASP (1 atoms): 55 s on 32 vCPUs (AMD EPYC).", "a relaxation by r²SCAN at the quick settings, in VASP, 9 runs (108 to 109 atoms): 539 to 4,908 s each on 32 vCPUs (AMD EPYC, Intel Xeon).", "the strained host, for its stiffness, by r²SCAN in VASP, 6 runs (1 atoms): 391 to 592 s each on 32 vCPUs (AMD EPYC).", "tests of the perfect cell for a distortion and a moment, by r²SCAN in VASP (108 atoms): 4,659 s on 32 vCPUs (AMD EPYC).", "a single point by r²SCAN at the final settings, and on a denser mesh with its density held, in VASP, 9 runs (108 to 109 atoms): 1,331 to 22,338 s each on 32 vCPUs (AMD EPYC, Intel Xeon).", "a search with the learned potential PET-MAD, 6 runs: 58 to 161 s each on 8 vCPUs (AMD EPYC, Intel Xeon).", "a single point by PBEsol at the final settings, in VASP, 6 runs (108 to 109 atoms): 366 to 6,845 s each on 32 vCPUs (AMD EPYC, Intel Xeon).", "a single point by RPBE at the final settings, in VASP, 6 runs (108 to 109 atoms): 449 to 6,730 s each on 32 vCPUs (AMD EPYC, Intel Xeon)."]}